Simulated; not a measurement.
{"formula": "Li2ZnGeS4", "space_group": "Pna2_1", "property": "orbital make-up of the electronic states", "method": {"name": "r²SCAN, with Löwdin's projections of the states", "program": "our DFT code", "known_error": "In our tests on 61 crystals, our DFT code and VASP agreed within 0.05 eV on a centre and 1 point on a share nine times in ten, but another choice of orbitals often changes a share by 10 to 60% of itself, and typically moves a centre by 0.1 eV, or by 0.3 for an early metal's d and 0.7 for a metal's p."}, "notes": ["Our DFT code projects the states on free atoms' orbitals, made orthogonal by Löwdin's method, and our own script averages over energy, so counts and shares are approximate.", "A shell's centre is the mean energy of the middle 80% of its filled states, over all its element's atoms, and its marks are the means around their 10% and 90% points. Its count includes its share of the bonds, so a formally empty shell has one too.", "In our tests against measurement (in arXiv:1505.05245 and arXiv:2007.11150), r²SCAN put the d states of Zn and Cd 1.6 to 3.2 eV too high.", "Energies are from the valence-band top, and states are counted down to −17 eV. A shell may have gaps between its marks, so its centre is a mean and needn't be a level. Weight in a distant band can pull a mark far out, and the centre too.", "The shares of the highest filled and the lowest empty state are means over any states that are degenerate with them. Those within 0.3 eV can differ, since a flatter band nearby can outweigh that state.", "The rest of the states lies in shells that aren't named, such as most elements' outer s, or in no orbital, as between the atoms. Most metals' empty p shells aren't projected on, so their neighbours' counts and shares take in part of that weight.", "The remaining notes are on the crystal's structure and ground state.", "The gap in r²SCAN is typically 20 to 30% too narrow, by our tests."], "values": {"filled_shells": {"Zn 3d": {"electrons_per_atom": 10.0, "centre_eV": -5.69, "lower_mark_eV": -5.9, "upper_mark_eV": -5.0}, "Ge 4s": {"electrons_per_atom": 1.2, "centre_eV": -9.71, "lower_mark_eV": -13.5, "upper_mark_eV": -6.3}, "Ge 4p": {"electrons_per_atom": 2.2, "centre_eV": null, "lower_mark_eV": null, "upper_mark_eV": -2.4}, "S 3p": {"electrons_per_atom": 4.9, "centre_eV": -1.81, "lower_mark_eV": -4.7, "upper_mark_eV": -0.4}}, "shares_within_0.3_eV_of_the_valence_band_top_percent": {"S 3p": 95, "Zn 3d": 3, "the rest": 2}, "shares_within_0.3_eV_of_the_conduction_band_bottom_percent": {"S 3p": 46, "Ge 4s": 30, "Ge 4p": 2, "the rest": 21}, "shares_of_the_highest_filled_state_percent": {"S 3p": 96, "Zn 3d": 3, "the rest": 2}, "shares_of_the_lowest_empty_state_percent": {"S 3p": 46, "Ge 4s": 27, "Ge 4p": 5, "the rest": 21}}, "structure": {"cell": {"a": 13.083, "b": 7.849, "c": 6.243}, "sites": [["Li", "4a", 0.0783, 0.2416, 0], ["Li", "4a", 0.1621, 0.9933, 0.4946], ["Zn", "4a", 0.1621, 0.4862, 0.4945], ["Ge", "4a", 0.0889, 0.7363, 0.9942], ["S", "4a", 0.0718, 0.2461, 0.6077], ["S", "4a", 0.0945, 0.7346, 0.6381], ["S", "4a", 0.1644, 0.5041, 0.1191], ["S", "4a", 0.1666, 0.9719, 0.108]], "relaxed_in": "r²SCAN", "starting_structure": "a measured one from the Crystallography Open Database"}, "ground_state": {"method": "r²SCAN", "program": "our DFT code", "energy_above_hull_meV_per_atom": 0, "magnetic_order": "none"}, "notes_on_the_results": {"notes": ["Part of Ge 4p lies far down, among the s bands, which pull its lower mark down to −12.0 eV, and can pull its centre too, which comes out at −5.90 eV, so neither is given as a value."]}, "run_times": {"this_property": ["Our DFT code, r²SCAN single point with density of states (32 atoms, 48 k-points, 315-point k-mesh for the density of states): 98 s on 16 vCPUs (AMD EPYC)."]}}